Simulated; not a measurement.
{"material": "NbC on N-terminated diamond(110)", "family": "contacts to diamond", "design": {"semiconductor": "diamond", "face": "(110)", "contact": "NbC", "termination": "N"}, "name": "NbC on N-terminated diamond(110)", "semiconductor": "diamond", "semiconductor_face": "(110)", "contact": "NbC", "contact_structure": "rock salt", "contact_space_group": "Fm-3m", "spin": "none, so any magnetic order is left out", "terminating_element": "N", "segregated_element": null, "method": "Periodic cells of alternating semiconductor and contact, each with two interfaces and its own orientation of the contact, which takes the strain. The learned potential PET-MAD chose each cell's endings and arrangement. Our DFT code then relaxed all but the semiconductor's middle in r²SCAN (PAW, 480 eV). A barrier joins r²SCAN's Fermi level to the bulk's HSE06 band edges through the electrostatic potential in that middle, with spin–orbit coupling in the valence edge. It and the interface energy are means of the cell's two interfaces. The interface energy is against the bulk semiconductor and the strained contact, whose strain energy is the learned potential's, at the chemical potentials given, which are in the middle of any range that is left free, and against the pure element for any added atoms. That with no reservoir has each cell at the potentials that favour it least, of those that the two crystals allow. A relaxation has settled once its forces are under 0.12 eV/Å and the next step promises under 0.03 eV, or once they are under 0.35 eV/Å and two steps have gained under 0.03 eV.", "check_against_measurements": {"summary": "This method failed its comparison with measurements on such contacts. Against published hole barriers of 38 contacts on bare or terminated diamond, it was 0.62 eV off (root mean square), and 0.31 eV too high on average. The difference between two contacts or terminations was 0.66 eV off, which ties with the 0.67 eV of predicting none. Compounds and interface energies are unchecked. That comparison came before terminated faces were made to keep their order, and a rerun of most of those cases was no better. The calculated gap is 5.30 eV, against a measured 5.47 (as quoted by Baumann and Nemanich, Journal of Applied Physics 83, 2072, 1998). So these values are this method's, and aren't known to be a real contact's.", "properties": {}}, "notes": ["with one cell, the barrier is that of the arrangement found, and another search could give a different one", "every interface is clean and at 0 K; the search lets the outer 3 to 4 Å of each crystal mix, which for a reactive metal can take up most or all of the contact, as that may be only 11 Å thick", "the search is short and can miss the lowest arrangement, and the barriers have no image lowering or band bending", "the k-mesh is shifted to leave out the zone's centre, so states at a band's very edge aren't sampled; a negative barrier means that the Fermi level lies in the band, and its size is rough", "VASP supplied the band edges' small steps from the k-mesh to the true extrema, and the spin–orbit shift", "each face has one terminating atom for each of its outer atoms, and the search favoured arrangements that keep that layer on it under the contact"], "electron_barrier_eV": 1.67, "hole_barrier_eV": 3.62, "hse06_band_gap_eV": 5.3, "interface_energy_J_per_m2": 6.56, "interface_energy_with_no_reservoir_J_per_m2": 6.56, "values_are": "means over the cells", "cells_without_a_result": 0, "barrier_standard_error_eV": 0.17, "barrier_standard_error_is": "from the 0.17 eV by which such a contact's cells usually scatter", "chemical_potentials_against_the_elements_eV": {"C": 0.0, "Nb": -1.39}, "cells": [{"contact_face": "(110)", "contact_strains_percent": [-2.7, -2.7], "area_angstrom2": 26.9, "formula": "C90N12Nb16", "electron_barrier_eV": 1.67, "hole_barrier_eV": 3.62, "interface_energy_J_per_m2": 6.56, "k_mesh": [6, 4, 1], "largest_force_eV_per_angstrom": 0.221, "relaxation_settled": true, "thickest_mixed_layer_angstrom": 0.0, "contact_atoms": 28, "contact_atoms_over_3.6_angstrom_from_the_semiconductors": 24, "structure_from_the_learned_potential": {"lattice_angstrom": [[2.518, 3.561, 0.0], [-5.035, 3.561, 0.0], [0.493, -2.443, 32.266]], "species": ["C", "C", "Nb", "Nb", "Nb", "Nb", "C", "C", "Nb", "Nb", "N", "N", "N", "N", "N", "N", "C", "C", "C", "C", "C", "C", "C", "C", "C", "C", "C", "C", "C", "C", "C", "C", "C", "C", "C", "C", "C", "C", "C", "C", "C", "C", "C", "C", "C", "C", "C", "C", "C", "C", "C", "C", "C", "C", "C", "C", "C", "C", "C", "C", "C", "C", "C", "C", "C", "C", "C", "C", "C", "C", "C", "C", "C", "C", "C", "C", "C", "C", "C", "C", "C", "C", "C", "C", "C", "C", "C", "C", "C", "C", "C", "C", "C", "C", "N", "N", "N", "N", "N", "N", "Nb", "Nb", "C", "C", "Nb", "Nb", "Nb", "Nb", "C", "C", "Nb", "Nb", "C", "C", "Nb", "Nb", "C", "C"], "cartesian_positions_angstrom": [[-0.874, 3.89, -14.366], [-3.39, 5.685, -14.367], [-2.118, 2.114, -14.252], [-4.65, 3.899, -14.239], [0.403, 3.01, -12.846], [-2.137, 4.789, -12.836], [-3.391, 3.017, -12.664], [-0.858, 1.246, -12.584], [-2.316, 1.946, -11.204], [-4.551, 4.01, -11.158], [-0.879, 1.572, -9.547], [-2.911, 2.888, -9.459], [0.097, 2.611, -9.389], [-1.336, 5.399, -9.35], [-2.559, 6.205, -9.327], [-3.742, 5.357, -9.308], [-1.206, 0.883, -8.241], [-1.264, 4.433, -8.216], [-2.579, 3.584, -8.218], [0.022, 3.558, -8.224], [-2.527, 7.101, -8.115], [-3.787, 4.474, -8.105], [-1.259, 1.802, -6.967], [-2.532, 2.669, -6.956], [-1.261, 5.318, -6.924], [-0.002, 2.697, -6.927], [-2.51, 6.226, -6.884], [1.249, 1.799, -6.889], [-1.257, 0.899, -5.682], [-2.519, 3.562, -5.668], [-1.257, 4.449, -5.66], [0.0, 3.573, -5.666], [-3.778, 4.458, -5.649], [-2.515, 7.128, -5.642], [-1.259, 1.783, -4.412], [-1.264, 5.345, -4.401], [1.254, 1.781, -4.395], [-0.002, 2.674, -4.409], [-2.518, 2.666, -4.412], [-2.526, 6.231, -4.396], [-2.518, 3.561, -3.147], [-1.259, 4.451, -3.147], [-2.518, 7.121, -3.147], [-3.777, 4.451, -3.147], [0.0, 3.561, -3.147], [-1.259, 0.89, -3.147], [-1.259, 5.341, -1.888], [-2.518, 2.67, -1.888], [-3.777, 5.341, -1.888], [-2.518, 6.231, -1.888], [-1.259, 1.78, -1.888], [0.0, 2.67, -1.888], [-2.518, 3.561, -0.629], [-1.259, 4.451, -0.629], [-2.518, 7.121, -0.629], [-3.777, 4.451, -0.629], [0.0, 3.561, -0.629], [1.259, 4.451, -0.629], [-1.259, 5.341, 0.629], [-2.518, 2.67, 0.629], [-3.777, 5.341, 0.629], [-2.518, 6.231, 0.629], [-1.259, 1.78, 0.629], [0.0, 2.67, 0.629], [-2.518, 3.561, 1.888], [-1.259, 4.451, 1.888], [-2.518, 7.121, 1.888], [-3.777, 4.451, 1.888], [0.0, 3.561, 1.888], [1.259, 4.451, 1.888], [-1.259, 5.341, 3.147], [-2.518, 2.67, 3.147], [-3.777, 5.341, 3.147], [-2.518, 6.231, 3.147], [-1.259, 1.78, 3.147], [0.0, 2.67, 3.147], [0.008, -0.001, 4.39], [-3.777, 4.453, 4.394], [0.004, 3.572, 4.402], [-1.257, 4.442, 4.405], [1.267, 4.457, 4.415], [-2.52, 3.557, 4.421], [-2.505, 6.216, 5.628], [1.251, 1.793, 5.638], [-0.002, 2.696, 5.659], [-1.26, 5.31, 5.673], [-1.255, 1.792, 5.703], [-2.528, 2.655, 5.709], [-2.519, 7.092, 6.851], [-3.784, 4.472, 6.864], [-1.202, 0.869, 6.956], [0.004, 3.574, 6.957], [-1.28, 4.449, 6.971], [-2.582, 3.575, 6.984], [-2.54, 6.213, 8.056], [-3.732, 5.379, 8.072], [0.072, 2.608, 8.089], [-1.346, 5.397, 8.138], [-0.876, 1.569, 8.197], [-2.898, 2.881, 8.294], [-4.242, 4.008, 9.902], [-1.446, 2.514, 9.95], [-2.903, 3.222, 11.33], [-0.369, 1.454, 11.409], [0.888, 3.244, 11.584], [-1.65, 5.018, 11.597], [-4.15, 4.13, 12.984], [-1.646, 2.354, 12.998], [-2.893, 5.9, 13.114], [-0.369, 4.136, 13.114], [-1.629, 5.019, 14.712], [0.884, 3.238, 14.702], [-0.377, 1.457, 14.664], [-2.892, 3.237, 14.671], [-4.153, 4.132, 16.306], [-1.631, 2.351, 16.314], [-0.372, 4.125, 16.352], [-2.892, 5.906, 16.343]]}, "structure_relaxed_in_r2scan": {"lattice_angstrom": [[2.518, 3.561, 0.0], [-5.035, 3.561, 0.0], [0.591, -2.455, 32.396]], "species": ["C", "C", "Nb", "Nb", "Nb", "Nb", "C", "C", "Nb", "Nb", "N", "N", "N", "N", "N", "N", "C", "C", "C", "C", "C", "C", "C", "C", "C", "C", "C", "C", "C", "C", "C", "C", "C", "C", "C", "C", "C", "C", "C", "C", "C", "C", "C", "C", "C", "C", "C", "C", "C", "C", "C", "C", "C", "C", "C", "C", "C", "C", "C", "C", "C", "C", "C", "C", "C", "C", "C", "C", "C", "C", "C", "C", "C", "C", "C", "C", "C", "C", "C", "C", "C", "C", "C", "C", "C", "C", "C", "C", "C", "C", "C", "C", "C", "C", "N", "N", "N", "N", "N", "N", "Nb", "Nb", "C", "C", "Nb", "Nb", "Nb", "Nb", "C", "C", "Nb", "Nb", "C", "C", "Nb", "Nb", "C", "C"], "cartesian_positions_angstrom": [[-0.929, 3.892, -14.418], [-3.44, 5.688, -14.422], [-2.183, 2.118, -14.346], [-4.696, 3.896, -14.352], [0.341, 3.012, -12.941], [-2.191, 4.785, -12.931], [-3.458, 3.013, -12.718], [-0.909, 1.236, -12.674], [-2.289, 2.022, -11.28], [-4.671, 3.954, -11.287], [-0.885, 1.567, -9.539], [-2.888, 2.894, -9.455], [0.084, 2.597, -9.388], [-1.31, 5.419, -9.365], [-2.568, 6.2, -9.328], [-3.74, 5.352, -9.315], [-1.2, 0.874, -8.252], [-1.269, 4.446, -8.226], [-2.575, 3.579, -8.218], [0.011, 3.551, -8.238], [-2.511, 7.098, -8.119], [-3.779, 4.484, -8.109], [-1.252, 1.786, -6.969], [-2.517, 2.662, -6.956], [-1.254, 5.318, -6.922], [-0.001, 2.694, -6.927], [-2.509, 6.215, -6.891], [1.248, 1.795, -6.88], [-1.26, 0.891, -5.682], [-2.518, 3.554, -5.675], [-1.256, 4.442, -5.664], [-0.002, 3.563, -5.666], [-3.778, 4.45, -5.646], [-2.516, 7.12, -5.654], [-1.258, 1.782, -4.415], [-1.259, 5.34, -4.407], [1.263, 1.78, -4.398], [0.003, 2.67, -4.405], [-2.517, 2.668, -4.411], [-2.517, 6.234, -4.4], [-2.518, 3.561, -3.147], [-1.259, 4.451, -3.147], [-2.518, 7.121, -3.147], [-3.777, 4.451, -3.147], [0.0, 3.561, -3.147], [-1.259, 0.89, -3.147], [-1.259, 5.341, -1.888], [-2.518, 2.67, -1.888], [-3.777, 5.341, -1.888], [-2.518, 6.231, -1.888], [-1.259, 1.78, -1.888], [0.0, 2.67, -1.888], [-2.518, 3.561, -0.629], [-1.259, 4.451, -0.629], [-2.518, 7.121, -0.629], [-3.777, 4.451, -0.629], [0.0, 3.561, -0.629], [1.259, 4.451, -0.629], [-1.259, 5.341, 0.629], [-2.518, 2.67, 0.629], [-3.777, 5.341, 0.629], [-2.518, 6.231, 0.629], [-1.259, 1.78, 0.629], [0.0, 2.67, 0.629], [-2.518, 3.561, 1.888], [-1.259, 4.451, 1.888], [-2.518, 7.121, 1.888], [-3.777, 4.451, 1.888], [0.0, 3.561, 1.888], [1.259, 4.451, 1.888], [-1.259, 5.341, 3.147], [-2.518, 2.67, 3.147], [-3.777, 5.341, 3.147], [-2.518, 6.231, 3.147], [-1.259, 1.78, 3.147], [0.0, 2.67, 3.147], [0.003, -0.0, 4.392], [-3.779, 4.451, 4.394], [-0.004, 3.567, 4.406], [-1.258, 4.446, 4.406], [1.258, 4.454, 4.415], [-2.518, 3.557, 4.422], [-2.506, 6.215, 5.625], [1.251, 1.795, 5.631], [-0.003, 2.694, 5.667], [-1.256, 5.317, 5.666], [-1.256, 1.788, 5.696], [-2.521, 2.663, 5.71], [-2.511, 7.092, 6.849], [-3.78, 4.477, 6.861], [-1.199, 0.872, 6.96], [0.01, 3.568, 6.969], [-1.272, 4.461, 6.978], [-2.576, 3.576, 6.992], [-2.551, 6.222, 8.054], [-3.724, 5.374, 8.072], [0.054, 2.595, 8.108], [-1.341, 5.414, 8.129], [-0.886, 1.559, 8.196], [-2.891, 2.884, 8.279], [-4.145, 4.059, 10.028], [-1.491, 2.43, 10.022], [-2.871, 3.216, 11.415], [-0.321, 1.44, 11.459], [0.929, 3.228, 11.672], [-1.603, 5.0, 11.682], [-4.119, 4.116, 13.093], [-1.597, 2.334, 13.088], [-2.857, 5.885, 13.163], [-0.333, 4.12, 13.159], [-1.594, 5.003, 14.734], [0.922, 3.222, 14.722], [-0.336, 1.443, 14.779], [-2.853, 3.222, 14.787], [-4.112, 4.116, 16.402], [-1.593, 2.335, 16.415], [-0.335, 4.114, 16.358], [-2.854, 5.896, 16.35]]}}], "run_times": ["structure search with the learned potential PET-MAD, 2 runs (118 to 252 atoms): 954 to 1,283 s each on 16 vCPUs (AMD EPYC).", "r²SCAN relaxation in our DFT code (118 atoms): 153 s on 16 vCPUs (AMD EPYC).", "r²SCAN single point in our DFT code (118 atoms): 178 s on 16 vCPUs (AMD EPYC)."]}